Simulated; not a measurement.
{"molecule": "N2F4", "what": "The cross section and rate for the ionisation of tetrafluorohydrazine by electrons, with its polarisability, in the gas", "formula": "F4N2", "smiles": "FN(F)N(F)F", "about": "Each species is calculated as one molecule in vacuum, in its lowest form found. Molecules are chosen to fill series, and some have never been made.", "series": ["The ions of N2Fₙ, in the gas"], "method": {"structure": "The lowest form found of the neutral, a singlet, from starts that the learned potential OrbMol-v2 proposed. It was relaxed in ωB97X-D3(BJ), in PySCF.", "cross_section": "The binary-encounter-Bethe (BEB) model of Kim and Rudd (Phys. Rev. A 50, 3954), a formula with no fitted constant, on the binding and kinetic energies of Hartree–Fock orbitals from PySCF 2.15.1. Those are in def2-TZVP. The level with the largest share (100%) of the orbital that ωB97X-D3(BJ)'s ion lacks is moved to ωB97M-V's vertical ionisation energy, as is any that lies above that, and the others keep Hartree–Fock's energies, which are often too deep. The rates depend strongly on those levels, so they're rougher than the peak. It's the total over all the ions that a collision gives, but leaves out excitation followed by autoionisation. Orbitals of like energies are listed together.", "on_G₀W₀'s_levels": "The same sum, on ωB97X-D3(BJ)'s orbitals in that basis, with their binding energies from PySCF's G₀W₀ (density-fitted, by analytic continuation), and with no level moved. Each estimates a band of the photoelectron spectrum, without spin–orbit coupling, though beyond about 20 eV a real band often breaks up into satellites. Levels that DFT puts deeper than 40 eV only keep DFT's energies, and are marked so. A level's make-up is Löwdin's, in the free atoms' orbitals.", "dipole_and_polarisability": "ωB97M-V without its VV10 term, in PySCF, with all electrons in x2c-TZVPPall and diffuse functions. The polarisability is the electronic part alone, from the dipole in small static fields."}, "checks_against_measurements": ["On 13 measured peak cross sections of main-group molecules (etchants, CO2 and halides of Si, Ga, Ge and Sn), BEB on Hartree–Fock's levels is off by a mean of 1.54 Å² (20.6%), and it misses the limits that were set beforehand (20% in values, 50% in their differences, and 85% of those with the right sign). Its mean signed error is -9.8%, and its largest is 3.71 Å². Its differences between related molecules are 38% off, and 10 of the 11 that are clearly not zero have the right sign. On those 13, BEB on G₀W₀'s levels is off by 22.7%, and misses the limits too. On 7 more (alcohols, oxides of nitrogen and C2H2), which are too few to judge, the two are off by 12.5% and 20.6%, or 16.1% and 19.5% with a rough value for SiMe4.", "The rates, and the cross sections away from the peak, aren't checked.", "On 240 measured photoelectron bands up to 20 eV, of 50 small closed-shell molecules with no metal (matched in order), G₀W₀ is off by a mean of 0.24 eV (1.6%) and at most 1.0 eV, which passes the limit of 3% that was set beforehand. On 58 measured first bands of closed shells, many with heavy atoms, G₀W₀ is off by a mean of 0.15 eV (1.3%) and at most 0.5 eV, which passes the limit of 3% that was set beforehand. Radicals' aren't checked.", "On 16 measured polarisabilities (of hydrides, halides, three metallocenes and OsO4), ωB97M-V is off by a mean of 0.31 Å³ (3.6%), which passes the limit of 6% that was set beforehand, as do its trends. Its mean signed error is -2.2%, and its largest is 0.93 Å³. Its differences between related molecules are 11% off, and 23 of the 23 that are clearly not zero have the right sign."], "vertical_ionisation_energy_eV": {"ωB97M-V": 12.71, "PBE0-D3(BJ)": 12.5, "r²SCAN-D4": 12.08, "B2GP-PLYP-D3(BJ)": 12.79, "CCSD(T)": 12.88}, "Hartree–Fock_orbitals_[binding_eV,kinetic_eV,electrons]": [[14.8, 74.3, 2, "moved to the ionisation energy"], [15.3, 80.1, 2], [18.6, 91.8, 6], [19.7, 91.1, 4], [20.3, 87.0, 2], [21.7, 78.5, 4], [23.2, 70.9, 4], [23.9, 68.6, 2], [28.4, 84.9, 2], [34.7, 79.7, 2], [45.1, 106.5, 4], [47.2, 95.8, 2], [48.5, 85.3, 2], [431.5, 602.6, 4], [718.1, 1013.5, 8]], "BEB_cross_section_Å²": {"15 eV": 0.101, "20 eV": 0.514, "30 eV": 2.29, "50 eV": 4.72, "70 eV": 5.9, "100 eV": 6.55, "200 eV": 6.26, "500 eV": 4.25, "1000 eV": 2.74}, "its_peak": {"eV": 124, "Å²": 6.66}, "BEB_rate_coefficient_for_Maxwellian_electrons_m³_per_s": {"kT = 2 eV": {"value": 1.6e-17, "with_the_methods'_highest_and_lowest_ionisation_energies": [1.5e-17, 2.1e-17]}, "kT = 3 eV": {"value": 2.2e-16, "with_the_methods'_highest_and_lowest_ionisation_energies": [2.1e-16, 2.7e-16]}, "kT = 5 eV": {"value": 2.5e-15, "with_the_methods'_highest_and_lowest_ionisation_energies": [2.5e-15, 2.8e-15]}, "kT = 10 eV": {"value": 2.3e-14, "with_the_methods'_highest_and_lowest_ionisation_energies": [2.2e-14, 2.3e-14]}}, "on_G₀W₀'s_levels": {"G₀W₀_levels_[binding_eV,kinetic_eV,electrons,make-up]": [[13.1, 77.8, 2, "48% N 2p, 42% F 2p"], [13.6, 85.7, 2, "44% F 2p, 35% N 2p"], [16.3, 96.2, 4, "100% F 2p"], [16.7, 91.0, 4, "94% F 2p"], [17.1, 90.7, 2, "99% F 2p"], [17.8, 86.0, 2, "95% F 2p"], [19.3, 74.0, 4, "74% F 2p, 22% N 2p"], [21.2, 75.0, 4, "62% F 2p, 28% N 2p"], [21.8, 70.1, 2, "53% F 2p, 39% N 2p"], [25.4, 90.2, 2, "43% F 2p, 29% N 2s"], [30.3, 83.7, 2, "36% N 2s, 30% F 2s"], [39.2, 106.7, 4, "84% F 2s"], [41.1, 82.5, 2, "58% F 2s, 29% N 2s", "DFT's"], [41.1, 94.5, 2, "71% F 2s"], [399.2, 601.8, 4, "100% N 1s", "DFT's"], [676.0, 1012.8, 8, "100% F 1s", "DFT's"]], "BEB_cross_section_Å²": {"15 eV": 0.122, "20 eV": 0.891, "30 eV": 3.15, "50 eV": 5.9, "70 eV": 7.16, "100 eV": 7.79, "200 eV": 7.28, "500 eV": 4.88, "1000 eV": 3.13}, "its_peak": {"eV": 118, "Å²": 7.86}, "BEB_rate_coefficient_for_Maxwellian_electrons_m³_per_s": {"kT = 2 eV": 2.1e-17, "kT = 3 eV": 3.3e-16, "kT = 5 eV": 3.7e-15, "kT = 10 eV": 3e-14}, "agreement": "Its first level, at 13.07 eV, is 3% above ωB97M-V's vertical ionisation energy. Its peak is 18% above that on Hartree–Fock's levels, and its rate at kT = 3 eV is 46% above theirs."}, "in_ωB97M-V": {"dipole_moment_D": 0.22, "mean_polarisability_Å³": 4.35}, "atoms_in_ωB97X-D3(BJ)_Å": "F 0.000 0.000 0.000; N 0.914 -1.013 -0.051; F 0.741 -1.652 1.149; N 2.169 -0.278 0.013; F 3.081 -1.293 0.048; F 2.268 0.275 1.264", "run_times": ["ωB97X-D3(BJ) relaxations of a neutral species, with its vibrations, and its single points in four functionals and with spin–orbit coupling, and its ions at that structure, its Hartree–Fock orbitals and its dipole in small fields, in PySCF (6 atoms): 256 s on 4 vCPUs (AMD EPYC).", "ωB97X-D3(BJ) single points of a neutral and its cation, with the neutral's Hartree–Fock orbitals and G0W0 levels, in PySCF (6 atoms): 29 s on 4 vCPUs (AMD EPYC)."]}